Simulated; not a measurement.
{"formula": "Y2Mn2O7", "space_group": "Fd-3m", "property": "electric field gradients and quadrupole couplings", "method": {"name": "r²SCAN+U (U = 1.7 eV on Mn)", "program": "dft", "known_error": "In our tests on 74 crystals, none a known magnet or with a U, 83 quadrupole couplings lay typically 10% from the measured ones, but small ones can be far off, and in four salts with nearly degenerate d orbitals Fe's Mössbauer splittings were mostly 1.6 to 3 times too large."}, "notes": ["The gradients are for atoms at rest. Vzz is the tensor's principal value of largest size. A coupling is the size of eQVzz/h, for the isotope's tabulated quadrupole moment Q (Stone, IAEA, INDC(NDS)-0833, 2021). A site's number counts its element's sites in the structure's order.", "The gradients are those of the magnetic state, whose order, uneven filling of the orbitals or slight distortion can give a site a gradient or an asymmetry that the structure's symmetry forbids. Where it makes a site's atoms differ, the largest is given. An NQR line leaves out the hyperfine field of that order, which would split it.", "The remaining notes are on the crystal's structure and ground state.", "In our tests on oxides, the gap in r²SCAN with a U missed measured ones by 0.5 eV on average, and was about as often too wide as too narrow.", "r²SCAN+U can choose the wrong magnetic order, or give one to a crystal that really has none."], "caution": "Some of these results are doubtful; see the notes after them.", "structure": {"origin_choice": 2, "cell": {"a": 9.914}, "sites": [["Y", "16c", 0, 0, 0], ["Mn", "16d", 0.5, 0.5, 0.5], ["O", "8a", 0.125, 0.125, 0.125], ["O", "48f", 0.4219, 0.125, 0.125]], "relaxed_in": "r²SCAN+U (U = 1.7 eV on Mn)", "starting_structure": "a measured one from the Crystallography Open Database"}, "values": {"sites": {"Y": {"Vzz_1e21_V_per_m2": -13.7, "asymmetry": 0.0}, "Mn": {"Vzz_1e21_V_per_m2": 2.53, "asymmetry": 0.0, "Vzz_axis": "along ⟨111⟩", "isotope": "55Mn", "quadrupole_coupling_size_MHz": 20.2, "highest_NQR_line_MHz": 6.05}, "O1": {"Vzz_1e21_V_per_m2": 0.0}, "O2": {"Vzz_1e21_V_per_m2": 7.35, "asymmetry": 0.86, "isotope": "17O", "quadrupole_coupling_size_MHz": 4.55, "highest_NQR_line_MHz": 1.23}}}, "ground_state": {"method": "r²SCAN+U", "program": "dft", "energy_above_hull_meV_per_atom": 0, "magnetic_order": "ferromagnetic"}, "notes_on_the_results": {"notes": ["By Löwdin's projections, Mn's d orbitals hold 4.93 electrons, and dxy + dx²−y² − (dxz + dyz)/2 − dz² is 0.00, with z along the axis of Vzz. These counts move charge from anions to cations, so they compare only between sites with like neighbours, and to about 0.03 electron. A positive imbalance makes Vzz more positive, but uneven p orbitals, which aren't counted, often outweigh it.", "Where the asymmetry is near 1, Vzz's sign and axis say little."]}, "run_times": {"this_property": ["r²SCAN+U single point with electric field gradients (22 atoms, 6×6×6 k-mesh, spin-polarised): 54 s on 4 vCPUs (Intel Xeon).", "r²SCAN+U single point (22 atoms, 6×6×6 k-mesh, spin-polarised): 66 s on 4 vCPUs (Intel Xeon).", "Together these used 8.0 vCPU-minutes."]}}